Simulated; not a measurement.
{"formula": "Nb2CoRh", "space_group": "P4/mmm", "property": "magnetic ground state among collinear orders", "method": {"name": "r²SCAN", "program": "dft", "known_error": "On metals of V to Ni other than oxides and halides in our tests, it told rightly whether a magnet has a net moment or is an antiferromagnet in 82 of 96, made strong magnets' net moments 14% too large on average, and gave moments to 13 of 22 that have no magnetic order. Its competing phases and elements may have used any of our builds. Put on one zero, their energies agreed within 0.13 meV per atom in nine of ten, but about one magnetic run in fifty ended in another state."}, "notes": ["The moments are spins alone, and a site's is that within a sphere whose radius is about 0.4 of its atom's shortest bond.", "r²SCAN puts the magnetic metals Cr, Fe and Co too low in energy beside many of their compounds, so one that has been made can seem unstable, most of all where that element is among its competing phases.", "Plain r²SCAN's moments in the antiferromagnetic metals that we tested were about right where the measured ones are large, but 1 to 2 μB too high where those are about 2 μB or less. Plain r²SCAN also gives moments, small or large, to many metals that have no magnetic order."], "caution": "Some of these results are doubtful; see the notes after them.", "structure": {"cell": {"a": 2.868, "c": 7.316}, "sites": [["Nb", "2g", 0, 0, 0.2381], ["Co", "1c", 0.5, 0.5, 0], ["Rh", "1d", 0.5, 0.5, 0.5]], "relaxed_in": "r²SCAN", "starting_structure": "a calculated one from the Alexandria database"}, "values": {"magnetic_order": "antiferromagnetic", "kind_of_order_is_decided_in_this_method": true, "net_moment_μB_per_formula_unit": 0.0, "site_moments_μB": {"Co": [1.5, -1.5], "Rh": [0.24, -0.24]}, "list_of_orders": [{"order": "the ground state's order (spins opposed in all of the Co–Co pairs at 2.89 Å, none at 4.09 Å and none at 7.19 Å)", "energy_meV_per_magnetic_atom": -25}, {"order": "parallel spins", "energy_meV_per_magnetic_atom": 0}, {"order": "spins opposed in half of the Co–Co pairs at 2.89 Å, all at 4.09 Å and none at 7.19 Å", "energy_meV_per_magnetic_atom": 13.3}, {"order": "spins opposed in 1/4 of the Co–Co pairs at 2.89 Å, half at 4.09 Å and none at 7.19 Å", "energy_meV_per_magnetic_atom": 20}]}, "ground_state": {"method": "r²SCAN", "program": "dft", "energy_above_hull_meV_per_atom": 53}, "notes_on_the_results": {"notes": ["By their coarse meshes of k-points, the list's energies can be several meV off.", "Spins are opposed in all of the Co–Co pairs at 2.87 Å and in none at 4.06 Å. The spins form alternating (110) layers, 2.0 Å apart.", "This is the lowest state found from nine collinear starts. The list's distances and energies, per Co, are from rougher runs with fewer k-points, on the structure relaxed from parallel spins. With the two compared states relaxed and with the full k-points, this state lies 36 meV per Co below parallel spins. The list leaves out further states, from +22 up."]}}